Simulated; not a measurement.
{"formula": "RbSb4F13", "space_group": "I4/m", "property": "band gap", "method": {"name": "HSE06, without phonons or spin–orbit coupling, but for the values that name the coupling", "program": "dft"}, "notes": ["HSE06's band edges were sought on its k-mesh, at points where the ground state's bands lie at or near their edges, and where its own levels pointed to a narrower gap. So a place that symmetry doesn't fix is usually taken from those bands, and is only rough.", "The change that spin–orbit coupling makes to the gap is from HSE06 made self-consistent with it.", "Coordinates of k are in the reciprocal axes of the conventional cell."], "caution": "The crystal's structure or ground state is in some doubt; see the notes after the results.", "structure": {"cell": {"a": 9.95, "c": 5.753}, "sites": [["Rb", "2a", 0, 0, 0], ["Sb", "8h", 0.2233, 0.4976, 0], ["F", "2b", 0, 0, 0.5], ["F", "8h", 0.0654, 0.6178, 0], ["F", "16i", 0.1151, 0.2087, 0.2596]], "relaxed_in": "r²SCAN+rVV10", "starting_structure": "a calculated one from the Materials Cloud three-dimensional crystals database, as copied in the data set Massive Atomic Diversity"}, "values": {"band_gap_eV": 6.09, "gap_type": "indirect", "valence_top_at": "zone-boundary point k = (0.5, 0.5, 0.5)", "conduction_bottom_at": "near k = (0, 0, 0.48)", "least_direct_gap_eV": 6.2, "least_direct_gap_at": "near k = (0.09, 0.08, 0.49)", "band_gap_with_spin_orbit_eV": 6.05, "least_direct_gap_with_spin_orbit_eV": 6.16}, "ground_state": {"method": "r²SCAN+rVV10", "program": "dft", "energy_above_hull_meV_per_atom": 71, "band_gap_eV": 5.18, "band_gap_with_spin_orbit_eV": 5.14, "magnetic_order": "none"}, "notes_on_the_results": {"notes": ["The remaining notes are on the crystal's structure and ground state.", "The crystal lies 71 meV per atom above another structure of this formula, one built by analogy with a form of KSb₄F₁₃, in space group I-4."], "on_the_method": {"known_error": "In our tests on 19 halides to which it gave over 6 eV, HSE06 was 2 eV narrower than the measured gap on average."}}, "run_times": {"this_property": ["HSE06 single point with band energies, 2 runs (18 atoms, bands at 3 k-points): 16 s (24 k-points) and 25 s (3×3×3 k-mesh) on 16 vCPUs (AMD EPYC).", "HSE06+SOC single point with band energies (18 atoms, 3×3×3 k-mesh, bands at 3 k-points): 1.8 min on 32 vCPUs (Intel Xeon).", "Together these used 67 vCPU-minutes."]}}